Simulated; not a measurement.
{"formula": "NdMnB4", "space_group": "Pbam", "property": "surface energy and work function", "of": {"face": "(1 1 0)", "termination": "NdB, with B at 0.41 Å beneath it as cut"}, "method": {"name": "r²SCAN on a slab", "program": "our DFT code", "known_error": "In our r²SCAN tests on four faces of Fe and Ni, work functions were 0.25 to 1.0 eV too low, and Fe's mean surface energy matched measurement; other magnets' are untested."}, "notes": ["The slab was started in the crystal's magnetic order, and no other was tried at the face.", "The surface stress is rough: in our test on one face of a metal, it went from 0.8 to 1.9 N/m with the mesh and the thickness.", "The moments are sizes, for each element's outermost atoms, however deep those lie. Each is within a sphere whose radius is about 0.4 of its atom's shortest bond, so a change in that bond at the face changes the value by that alone.", "The cut breaks 42.7 Nd–B (2.69 to 2.81 Å), 12.8 Nd–Mn (3.09 to 3.16 Å), 8.5 B–B (1.87 to 1.92 Å) and 8.5 Nd–Nd (3.83 to 3.88 Å) bonds per nm², for the two new faces together.", "The slab is bare and stoichiometric. A learned potential (PET-OMat) chose its cut and starting positions, from which r²SCAN relaxed it. A reconstruction may have been missed, and no other thickness was tried.", "The remaining notes are on the crystal's structure and ground state.", "Nd is calculated as trivalent, with its 4f electrons held in the core, so their moment and levels are left out. Its PAW file is pslibrary's, regenerated with an added f projector that was set by agreement with VASP.", "r²SCAN can give a metal moments that are too large, or that the real one lacks, and can choose the wrong order."], "caution": "The crystal's structure or ground state is in some doubt; see the notes after the results.", "structure": {"cell": {"a": 6.058, "b": 11.755, "c": 3.536}, "sites": [["Nd", "4g", 0.1253, 0.1513, 0], ["Mn", "4g", 0.1314, 0.4147, 0], ["B", "4h", 0.0222, 0.688, 0.5], ["B", "4h", 0.111, 0.5455, 0.5], ["B", "4h", 0.1411, 0.9669, 0.5], ["B", "4h", 0.2198, 0.8168, 0.5]], "relaxed_in": "r²SCAN", "starting_structure": "a calculated one from the Materials Project", "slab": {"atoms": 48, "thickness_A": 10.8, "surface_cell": {"a": 3.54, "b": 13.24, "gamma": 90.0}}}, "values": {"surface_energy_J_per_m2": 2.41, "work_function_eV": 3.16, "tensile_surface_stress_averaged_over_directions_N_per_m": 2.4, "outer_atoms_move_out_from_slab_middle_A": {"B": -0.18, "Nd": 0.03}, "moment_within_spheres_of_topmost_atoms_μB": {"Mn": 2.32}, "their_moment_within_spheres_in_the_crystal_μB": {"Mn": 2.49}}, "ground_state": {"method": "r²SCAN", "program": "our DFT code", "energy_above_hull_meV_per_atom": 36, "magnetic_order_without_4f_moments": "antiferromagnetic"}, "notes_on_the_results": {"notes": ["The remaining notes are on the crystal's structure and ground state.", "Learned potentials relaxed some other structures of this formula and put them higher, and DFT didn't calculate them, so one may still be lower."]}, "run_times": {"this_property": ["The learned potential PET-OMat, first guess at the structure, which DFT may not use (48 atoms): 8 s on 4 vCPUs (AMD EPYC).", "The learned potential PET-OMat, screening and relaxations of candidate slabs, 4 runs: from 99 s (at most 96 atoms, 1 face) to 6.6 min (at most 200 atoms, 8 faces) on 16 vCPUs (AMD EPYC), summing to 15 min.", "Our DFT code, r²SCAN relaxation in a fixed cell, 3 runs (spin-polarised, cell with vacuum): from 1.8 min (48 atoms, 33 k-points, 5 steps) to 7.1 min (96 atoms, 22 k-points, 5 steps) on 16 vCPUs (AMD EPYC), summing to 11 min.", "Our DFT code, r²SCAN single point, 6 runs (spin-polarised): from 76 s (48 atoms, 480 k-points) to 7.3 min (96 atoms, 48 k-points, cell with vacuum) on 16 vCPUs (AMD EPYC), summing to 18 min.", "Together these used 12 vCPU-hours.", "These runs were for 3 cuts of its faces together."]}}